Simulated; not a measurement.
{"formula": "YPS", "space_group": "Pnma", "property": "vacancy", "of": {"defect": "Y vacancy", "site": ["Y", "4c", 0.0124, 0.25, 0.147], "charge": 0}, "method": {"name": "r²SCAN supercell, relaxed in a fixed cell", "program": "dft", "known_error": "In 25 pure metals the vacancy's energy was 0.3 eV from the measured one on average and up to 1.1 eV off, and five vacancies other than O's in compounds with a gap were 0.2 to 1.1 eV too low; no alloy or metallic compound was checked, and of magnetic compounds only two oxides, whose O vacancies were 0.3 and 0.9 eV too high."}, "notes": ["It is in a supercell of 96 atoms that repeats every 10.8 Å.", "In the compound the chemical potential of Y is at most its element's, and wherever it is lower, the vacancy costs less by as much.", "This functional tends to spread holes that may really be localised, with a distortion and a deep level, and no starting structure was made to localise a single one.", "Only the neutral defect was calculated, though in a crystal with a gap a charged one may cost less.", "An element's sites are numbered in the order in which the structure lists them."], "structure": {"cell": {"a": 5.378, "b": 5.335, "c": 16.744}, "sites": [["Y", "4c", 0.0124, 0.25, 0.147], ["Y", "4c", 0.4855, 0.25, 0.8619], ["P", "8d", 0.2043, 0.5386, 0.9972], ["S", "4c", 0.0089, 0.25, 0.3162], ["S", "4c", 0.4867, 0.25, 0.6888]], "relaxed_in": "r²SCAN", "starting_structure": "a calculated one from the Materials Project"}, "values": {"formation_energy_with_its_atom_put_in_its_element_eV": 7.17, "the_same_with_no_atom_moved_eV": 7.99, "element_as": "hcp Y (space group P6_3/mmc, ferromagnetic in r²SCAN, unlike the real metal; the moments lower that metal by about 40 meV per Y atom)", "change_of_net_moment_muB": null}, "ground_state": {"method": "r²SCAN", "program": "dft", "energy_above_hull_meV_per_atom": 0, "magnetic_order": "none"}, "notes_on_the_results": {"notes": ["Of the sites that DFT relaxed, the cheapest is Y1. In the unrelaxed cell, electrons or holes crowd the bands, for which our own rough estimate has taken 0.11 eV off. Without such corrections, relaxing gains 0.92 eV.", "Relaxing moves the nearest atoms: 5 S by 0.05 Å outwards on average; 4 P by between 0.55 Å inwards and 0.14 Å outwards. The distances that shorten by 0.4 Å or more, to under 3.6 Å, are 2 P–S from 3.67 to 3.25 Å.", "It has no moment in this cell, where both spins share an odd number of electrons equally, though a lone vacancy would have at least one unpaired. The crystal's gap in r²SCAN is 0.52 eV, and the vacancy leaves 1.0 holes in the valence band or near it.", "A learned potential (PET-OMat) gave DFT its first guesses, and found no other low minimum by pushing the atoms around this vacancy. From the undistorted crystal, DFT reached the same energy. Eight further starting structures for DFT had a new bond between two of the vacancy's anions. Those gave no clearly lower form. Also relaxed: Y1 from a starting structure with bonded anions, 0.28 eV higher (its largest move is P's 1.09 Å and its shortest new contact is P–S at 2.18 Å); Y2, 0.29 eV higher (its largest move is Y's 0.15 Å).", "The remaining notes are on the crystal's structure and ground state.", "At its size, the gap in r²SCAN is typically 20 to 40% too narrow, by our tests, and can be under half the real one."]}, "run_times": {"this_property": ["The learned potential PET-OMat, relaxations of a supercell with a vacancy (95 atoms, 2 defect positions): 70 s on 16 vCPUs (AMD EPYC).", "r²SCAN relaxation in a fixed cell, 13 runs (12 k-points): from 64 s (96 atoms, 5 steps) to 4.7 min (95 atoms, spin-polarised, 6 steps) on 16 vCPUs (AMD EPYC), summing to 32 min.", "r²SCAN single point, 26 runs: from 11 s (24 atoms, 96 k-points) to 4.0 min (95 atoms, 12 k-points, spin-polarised) on 16 vCPUs, summing to 53 min.", "r²SCAN single point (24 atoms, 48 k-points): 24 s on 4 vCPUs (AMD EPYC).", "Together these used 23 vCPU-hours.", "Its runs, timed or not, include those on the perfect crystal, but not any shared ones behind its element's energy."]}}